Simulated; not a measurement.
{"formula": "DyIr2Si2", "space_group": "I4/mmm", "property": "electric field gradients and quadrupole couplings", "method": {"name": "r²SCAN", "program": "our DFT code", "known_error": "In our tests on 74 crystals, 83 quadrupole couplings of various elements lay typically 10% from the measured ones, and within 25% four times in five, though small ones can be far off."}, "notes": ["Spin–orbit coupling is left out, which can move the gradients at and beside Ir. In our tests it moved some heavy elements' by next to nothing, and Bi's in Bi₂Se₃ by over half.", "In our tests on five metals of lanthanides with 4f in the core, each relaxed in both codes, our DFT code's and VASP's gradients at atoms other than the lanthanide and Pt differed by up to a quarter, and small ones and their asymmetries by more.", "The remaining notes are on the crystal's structure and ground state.", "Dy is calculated as trivalent, with its 4f electrons held in the core, so their moment and levels are left out. Its PAW file is pslibrary's, regenerated with an added f projector that was set by agreement with VASP.", "The ground state's values with spin–orbit coupling are our DFT code's without it, plus the changes that VASP finds in r²SCAN, since our DFT code can't add it with our PAW files that hold 4f electrons in the core."], "caution": "Some of these results are doubtful; see the notes after them.", "values": {"sites": null}, "structure": {"cell": {"a": 4.058, "c": 9.911}, "sites": [["Dy", "2a", 0, 0, 0], ["Ir", "4d", 0, 0.5, 0.25], ["Si", "4e", 0, 0, 0.3781]], "relaxed_in": "r²SCAN", "starting_structure": "a calculated one from the Materials Project"}, "ground_state": {"method": "r²SCAN", "program": "our DFT code", "energy_above_hull_meV_per_atom": 0, "magnetic_order_without_4f_moments": "none"}, "notes_on_the_results": {"notes": ["The gradients are for atoms at rest. Vzz is the tensor's principal value of largest size, in 10²¹ V/m², and η its asymmetry. C_Q is the size of eQVzz/h, for ¹⁹¹Ir, which has spin 3/2 and Q = +816 mb (Stone, IAEA, INDC(NDS)-0833, 2021). None is given as a value, since a gradient at Ir didn't settle.", "The gradient at Ir didn't settle, since its Vzz of about −0.24 changes by 0.18 on a coarser mesh of k-points.", "Vzz at other sites: Dy −8.44, Si +0.23. Vzz at Dy is unsure, since the 4f electrons are frozen as a round shell, which leaves out their own gradient.", "At another element's site that isn't called unsure, a coarser mesh of k-points may change the gradient by up to a quarter, or by 0.04 × 10²¹ V/m² where it is small.", "The remaining notes are on the crystal's structure and ground state.", "Learned potentials relaxed some other structures of this formula and put them higher, and DFT didn't calculate them, so one may still be lower."]}, "run_times": {"this_property": ["Our DFT code, r²SCAN single point with electric field gradients, 2 runs (5 atoms, 800 eV cutoff): 28 s (2,304 k-points) and 53 s (4,800 k-points) on 4 vCPUs (AMD EPYC)."]}}